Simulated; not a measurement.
{"formula": "MnI2", "space_group": "P-3m1", "property": "relaxed structure and ground state", "method": {"name": "vdW-DF-cx", "program": "VASP 6.6.1", "in_general": "The crystal is relaxed with density functional theory in VASP, a plane-wave PAW code, using vdW-DF-cx, a nonlocal van der Waals functional, with spin. DFT starts from a learned potential's guess (PET-MAD or PET-OMat) where that lies near the starting structure, and from the starting structure too where the guess goes far. A few collinear magnetic orders are tried wherever a moment survives, and the relaxation keeps the starting symmetry unless such an order lowers it. All this is at 0 K, for perfectly ordered crystals, without zero-point energy, spin–orbit coupling or a Hubbard U. VASP gives the energies, forces and stresses, and our own optimiser moves the atoms and the cell, with the stress corrected for the finite cutoff.", "caveats": ["Spin–orbit coupling, which is left out, may narrow this gap. In our tests on 207 iodides, pooled over methods from PBE and r²SCAN to hybrids and G₀W₀, it took 0.2 eV off the gap in the median, and up to 0.5.", "This functional's exchange is a GGA's, which makes a magnetic insulator's gap far too narrow, or closes it. In our test rev-vdW-DF2 gave NiCl₂ 1.0 eV, where HSE06 gave 4.2."]}, "notes": ["This functional's exchange is a GGA's, which makes a magnetic insulator's gap far too narrow, or closes it. In our test rev-vdW-DF2 gave NiCl₂ 1.0 eV, where HSE06 gave 4.2."], "caution": "Some of these results are doubtful; see the notes after them.", "structure": {"cell": {"a": 4.073, "c": 6.746}, "sites": [["Mn", "1a", 0, 0, 0], ["I", "2d", "1/3", "2/3", 0.2448]], "relaxed_in": "vdW-DF-cx", "starting_structure": "a calculated one from the Materials Project", "before_relaxation": {"space_group": "P-3m1", "cell": {"a": 4.169, "c": 7.146}, "sites": [["Mn", "1a", 0, 0, 0], ["I", "2d", "1/3", "2/3", 0.2309]]}}, "values": {"volume_Å3_per_atom": 32.31, "density_g_per_cm3": 5.29, "formation_energy_eV_per_atom": -0.407, "band_gap_eV": 1.44, "least_direct_gap_eV": 1.49, "magnetic_order": "antiferromagnetic", "net_spin_moment_μB_per_formula_unit": 0.0, "largest_atomic_spin_moment_μB": 4.39}, "measured": ["Measured at an unlisted temperature: a = 4.160 Å and c = 6.820 Å (Wyckoff, Crystal Structures, volume 1, 1963; COD 9009110). The relaxed volume is 5.2% smaller. Only the cell is compared, since that entry's coordinates are uncertain."], "notes_on_the_results": {"notes": ["Relaxed MnI₂: space group P-3m1, 3 atoms in the primitive cell, 32.31 Å³ per atom, 5.29 g/cm³", "Neighbours: Mn has 6 I at 2.87 Å [MnI₆ octahedron]. I has 3 Mn at 2.87 Å.", "The strongest bonds, judged by their lengths, form layers, and the shortest contact between those is I–I at 4.17 Å.", "Formation energy: −0.407 eV per atom, from antiferromagnetic fcc Mn (space group Fm-3m, not its usual form) and solid I₂ (space group Cmce).", "Magnetism: antiferromagnetic, with no net moment. Spins are opposed in 2/3 of the Mn–Mn pairs at 4.07 Å. The spins form (110) layers 2.0 Å apart, two up and two down. The moments within atomic spheres, whose radii are about 0.4 of each atom's shortest bond and so grow with it, are Mn ±4.39 μB.", "This is the lowest state found from six collinear starts. On the structure relaxed from parallel spins, rougher runs with fewer k-points give the states these energies in meV per Mn, by the share of Mn–Mn pairs that are opposed: this order (2/3 at 4.09 Å, none at 6.77 Å and 1/3 at 7.08 Å), −18.8; 2/3 at 4.09 Å, all at 6.77 Å and 1/3 at 7.08 Å, −18.7; 2/3 at 4.09 Å, none at 6.77 Å and 2/3 at 7.08 Å, −17.5; 2/3 at 4.09 Å, all at 6.77 Å and 2/3 at 7.08 Å, −16.1; parallel, 0. With each relaxed and with the full k-points, this state lies 19.7 meV per Mn below parallel spins. The list leaves out further states, from −5.6 up.", "By our own fit to the orders' energies, the Mn–Mn pairs at 4.09 Å favour opposed spins, yet this order has 1/3 of them parallel. So a non-collinear order, which this search leaves out, is likely to be lower.", "This order strains the crystal by up to 0.2% and shifts atoms by up to 0.02 Å, which is averaged out in the structure above.", "Band gap (vdW-DF-cx): 1.44 eV, indirect. The least direct gap is 1.49 eV. That is in the zone of the magnetic cell, which is 4 times as large as the crystal's primitive cell and folds its bands. Spin–orbit coupling, which is left out, may narrow this gap. In our tests on 207 iodides, pooled over methods from PBE and r²SCAN to hybrids and G₀W₀, it took 0.2 eV off the gap in the median, and up to 0.5."]}, "run_times": {"this_calculation": ["VASP, vdW-DF-cx single point, 10 runs (spin-polarised, light settings): from 19 s (3 atoms, 75 k-points) to 2.1 min (12 atoms, 36 k-points) on 16 vCPUs, summing to 7.5 min.", "The learned potential PET-OMat, finite-difference Hessian to precondition DFT's relaxation, 8 runs: from 8 s (3 atoms) to 9 s (6 atoms) on 4 vCPUs (Intel Xeon), summing to 66 s.", "VASP, vdW-DF-cx relaxation, 8 runs (spin-polarised): from 69 s (3 atoms, 75 k-points, 3 steps) to 18 min (12 atoms, 72 k-points, 3 steps) on 16 vCPUs, summing to 43 min.", "VASP, vdW-DF-cx single point with band energies (12 atoms, 72 k-points, bands at 213 k-points, spin-polarised): 26 min on 16 vCPUs (AMD EPYC).", "Together these used 20 vCPU-hours."]}}